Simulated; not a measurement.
{"formula": "KScO2", "space_group": "R-3m", "property": "point defect", "of": {"defect": "Sc on K's site"}, "method": {"name": "r²SCAN supercell at one k-point, searched from several starting structures in PBEsol, relaxed in VASP, given its energies by single points in our DFT code, corrected for its size, and set against HSE06's band edges", "program": "VASP 6.6.1 for the supercells' structures, with our DFT code for their energies, our DFT code for the band edges and the permittivity, and pydefect 0.10.1 for the correction", "known_error": "This sort of defect wasn't checked systematically, but donors' levels deeper than 0.1 eV were 0.4 eV from measured ones on average, and anion vacancies' 0.6 eV; formation energies were 0.5 eV off for Schottky and Frenkel pairs, nearly all in halides, and a like calculation of neutral oxygen vacancies was 0.8 eV off. All those tests but the oxygen vacancies' had VASP's energies for the supercells, and not our DFT code's. The cells weren't relaxed again in our DFT code, which would usually change the energies only slightly. A capture's relaxation and emission peak are more sensitive to that."}, "notes": ["Charges from +2 to −4 were calculated, in a supercell of 64 atoms whose images lie 9.6 Å apart. There, at one mean-value k-point, away from Γ, VASP relaxed 28 defect structures with PBEsol, and then, with r²SCAN, the best at each charge that the defect held. A relaxation stops, often at its first step in the second functional, once it is predicted to gain under 4 meV more in the first or 8 meV in the second, and that gain is counted. One that runs out of steps may have up to 50 meV left. The size correction (after Kumagai and Oba) uses a static permittivity of 8.4 to 19.0 by axis.", "Where Sc has a partly filled d or f shell, its levels are less sure, since r²SCAN misplaces such a shell.", "The remaining notes are on the crystal's structure and ground state.", "The gap in r²SCAN is typically 20 to 30% too narrow, by our tests."], "caution": "Some of these results are doubtful; see the notes after them.", "values": {"host_band_gap_eV": 5.36, "stable_charges": [2, 1, 0, -1], "transition_levels": [{"charges": "+2/+1", "above_valence_band_eV": 4.32, "below_conduction_band_eV": 1.05}, {"charges": "+1/0", "above_valence_band_eV": 4.58, "below_conduction_band_eV": 0.79}, {"charges": "0/-1", "above_valence_band_eV": 4.95, "below_conduction_band_eV": 0.42}], "formation_energy_with_fermi_level_at_valence_band_top_eV": {"+2": -4.79, "+1": -0.47, "0": 4.11, "-1": 9.05}, "formation_energy_with_fermi_level_in_mid_gap_eV": 0.58, "growth_for_these_energies": {"favours_the_defect": "most", "chemical_potentials_from_elements_at_0_K_eV": {"Sc": -2.28, "K": 0.0}, "in_equilibrium_with": ["elemental K", "solid Sc₂O₃ from the Materials Project"]}, "opposite_growth": {"chemical_potentials_from_elements_at_0_K_eV": {"Sc": -8.6, "K": -1.3}, "in_equilibrium_with": ["O₂ gas at 1000 K and 1 bar", "solid K₁₄Sc₄O₁₃ (structure by analogy)"], "adds_to_formation_energy_eV": 5.02}, "unpaired_electrons": {"+2": 0, "+1": 1, "0": 2, "-1": 3}, "capture_of_a_carrier": {"charge_before": 1, "captures": "hole", "zero_phonon_line_eV": 4.32, "relaxation_energy_eV": 1.52, "mean_phonon_energy_meV": 47, "huang_rhys_factor": null, "classical_barrier_to_nonradiative_capture_eV": null, "emission_peak_if_radiative_eV": 2.8, "emission_width_at_300_K_eV": 0.74}}, "structure": {"cell": {"a": 3.213, "c": 18.314}, "sites": [["K", "3a", 0, 0, 0], ["Sc", "3b", 0, 0, 0.5], ["O", "6c", 0, 0, 0.226]], "relaxed_in": "r²SCAN", "starting_structure": "a calculated one from the Materials Project"}, "ground_state": {"method": "r²SCAN", "program": "our DFT code", "energy_above_hull_meV_per_atom": 0, "magnetic_order": "none"}, "notes_on_the_results": {"notes": ["Aligned by the mean electrostatic potential, HSE06's valence-band top lies 0.71 eV below r²SCAN's, and its conduction-band bottom 0.48 eV above r²SCAN's, whose gap is 4.18 eV with the supercell's settings. Unless it is said below, a deep level stays put while those edges move, so its depth changes by that edge's shift.", "The formation energies and levels are from single points in our DFT code with r²SCAN, at the same k-point, on the structures that VASP relaxed: the perfect cell's and the defect's at charges of +2, +1, 0, −1, −2 and −4. The elements' energies are our DFT code's too, as the chemical potentials are. The structures, the spins, the orbitals that decide which states count and the relaxation that follows a capture are VASP's. So are r²SCAN's own gap and band edges above, and the energy by which the perfect crystal traps a carrier, which therefore compares only roughly with the energies here. Any other structure's energy is VASP's, plus the two codes' difference at the nearest of those charges.", "At a charge of +2, it has 3 O at 1.98 Å and 6 K at 3.36 to 3.39 Å, where K had 6 O at 2.70 Å and 6 K at 3.21 Å (of which 3 O are now 2.94 to 2.98 Å away), and lies 0.5 Å off the site. At a charge of +1, with one unpaired electron and 77% of the atoms' spin on one Sc, it has 6 O at 2.10 to 2.78 Å and 6 K at 3.30 to 3.35 Å, where K had 6 O at 2.70 Å and 6 K at 3.21 Å, and lies 0.3 Å off the site. At a charge of 0, with two unpaired electrons and 67% of the atoms' spin on one Sc, it has 6 O at 2.46 to 2.73 Å and 6 K at 3.22 to 3.30 Å, where K had 6 O at 2.70 Å and 6 K at 3.21 Å. At a charge of −1, with three unpaired electrons and 50% of the atoms' spin on one Sc, it has 6 O at 2.51 to 2.72 Å and 6 K at 3.23 Å, where K had 6 O at 2.70 Å and 6 K at 3.21 Å.", "At a charge of +1 the defect can capture a hole from the valence-band top, which frees 4.32 eV. The atoms then move, by 2.4 amu^½ Å in mass-weighted distance, and give 1.52 eV to phonons, so the emission peaks at 2.80 eV. Of that relaxation, 0.46 eV is the correction for the cell's size, mostly for the ions' polarisation beyond it. The motion and its forces are only those within the cell. By the forces that set off that motion, the phonons' mean energy is 47 meV. That makes the band 0.63 eV wide at half its height in the cold, and 0.74 eV at 300 K. The classical barrier to capture and the Huang–Rhys factor are too sensitive to the small forces that were left on the initial structure to be given. Any error in HSE06's gap passes into these energies. Stiff modes rule the phonons' mean energy, so a Huang–Rhys factor made from it would be a lower bound. The hole is taken from its band's edge, though by this method it first traps itself in this crystal, by 0.43 eV, which would lower the zero-phonon line by as much. In our tests in GaN, this method's emission peaks were 0.15 to 0.9 eV too low.", "With the Fermi level at the valence-band top, the formation energy is 16.77 eV at a charge of −2 and 29.06 eV at −4. By these runs those charges are never stable, and in a larger cell the defect may not keep them.", "O₂ is taken as no richer than at 1000 K and 1 bar, and all else is at 0 K. With the Fermi level less than 2.39 eV above the valence-band top its energy is below zero, so it would form until it had pushed the Fermi level back.", "The level (0/−1) lies inside r²SCAN's own conduction band, and would leave the gap if it moved with that edge to HSE06's. Each charge's spin was chosen at a k-point that splits degenerate levels, and in PBEsol unless another came close there, so a higher one may be the true one. Only the nearest neighbours are listed, so longer bonds may be left out. HSE06 often makes so wide a gap too narrow, by a few tenths of an eV or, in the widest, by over 2 eV, so levels may lie further from one edge or both than is given, and one just inside the true gap may be missed. The edges' error also passes into the formation energies of charged states, and of those with a shallow or localised carrier."]}, "run_times": {"this_property": ["Our DFT code, r²SCAN single point (4 atoms, 196 k-points): 2 s on 4 vCPUs (AMD EPYC).", "Our DFT code, HSE06 single point with band energies (4 atoms, 100 k-points, bands at 4 k-points): 77 s on 16 vCPUs (Intel Xeon).", "Our DFT code, r²SCAN single point with band energies (4 atoms, 432 k-points, bands at 4 k-points): 4 s on 4 vCPUs (AMD EPYC).", "Our DFT code, r²SCAN DFPT Γ-point phonons, permittivity and Born charges with their ground state (4 atoms, 196 k-points, further k-points of its own for the field's response): 13 s on 4 vCPUs (AMD EPYC).", "pydefect, finite-size charge corrections, 31 runs: 2 to 3 s each on 4 vCPUs (AMD EPYC), summing to 73 s.", "Our DFT code, r²SCAN single point, 7 runs (64 atoms, 1 k-point): from 16 s to 2.0 min (spin-polarised) on 4 vCPUs (Intel Xeon), summing to 7.5 min.", "Its runs, timed or not, include those on the perfect crystal, and any on an element, but not those behind its hull of competing phases."]}}